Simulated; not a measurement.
{"material": "amorphous SiO₂/largely crystalline HfO₂ with an oxide layer of 50% B and 50% Sr", "family": "dipole layers between amorphous silica and largely crystalline hafnia", "design": {"dopant": "B", "codopant": "Sr", "share": 50}, "added_cations_1e14_per_cm2": {"B": 3.63, "Sr": 3.63}, "method": "Learned potentials made this structure. NEP89 quenched the two films, and PET-MAD relaxed them, and then, with every mass set to 25 u, melted the middle of the stack at 5000 K, held it at 3200 K for 4.5 ps, cooled it to 1400 K in 9 ps and then to 100 K, and relaxed it. r²SCAN at 500 eV (PAW, Γ point, dipole correction) then relaxed it for up to 12 steps, towards 0.12 eV/Å. Atoms tagged 0 stayed where the potentials put them, and those tagged 2 moved as one body. The undoped stacks' and crystalline oxides' values were calculated beforehand in the DFT code, with the same PAW files. A threshold shift is the vacuum step of a blank, which is the same stack with a layer of HfO₂, less this stack's.", "check_against_measurements": "This method missed its check: for six elements, differences between mean shifts were 0.32 V off, where 0.25 was allowed and predicting no change gives 0.44. That supports a large change's direction, and not its size. The other quantities are unchecked. No measured shift was compared for B. Measured with Sr alone, in other stacks: the most negative of five caps of unknown dose (Kirsch et al., Applied Physics Letters, 2008), whose shifts were 0.25 to 0.6 V in size (Sivasubramani et al., VLSI Symposium 2007).", "limits": "There is no silicon channel, gate metal or fixed charge, and the layer was put at the interface by hand. The potentials have no explicit long-range electrostatics. PET-MAD's energies favour large dipoles more than r²SCAN's do, so it probably exaggerates differences between layers. The slab's free faces can set its gap. The melt's height is fixed by an assumed volume for each oxide, which the added thickness mostly repeats.", "note": "This is one small glass. Its step scatters from glass to glass by 0.6 to 1.2 V, depending on the layer, so only the mean of many is a prediction. A state's shares are as the DFT code divides it among the atoms, and another division would give other shares.", "zero_of_the_shifts": "The blank only adds HfO₂ to HfO₂, which should shift nothing, yet its vacuum step lies 0.26 ± 0.05 V from that of the stack with no layer, for an unknown cause. So the zero of these shifts is unsure by about that much, and those from the blank were mostly more negative than the measured ones.", "threshold_shift_of_all_cells_V": {"mean": -0.779, "standard_error": 0.09, "cells": 127, "mean_from_the_stack_with_no_layer": -0.516}, "r2SCAN": {"vacuum_step_hafnia_less_silica_eV": 0.672, "slab_gap_eV": 3.569, "highest_filled_state_shares": {"O": 0.93, "Si": 0.0, "Hf": 0.01, "Sr": 0.02, "B": 0.04}, "lowest_empty_state_shares": {"O": 0.66, "Si": 0.3, "Hf": 0.0, "Sr": 0.04, "B": 0.0}, "threshold_shift_V": -1.126, "largest_force_left_eV_per_angstrom": 0.095, "dopants": {"B": {"effective_coordination_number": 2.91, "oxygen_bond_angstrom": 1.368, "share_of_its_oxygens_on_Si": 0.25, "share_of_its_oxygens_on_Hf": 0.67}, "Sr": {"effective_coordination_number": 4.66, "oxygen_bond_angstrom": 2.499, "share_of_its_oxygens_on_Si": 0.38, "share_of_its_oxygens_on_Hf": 0.75}}, "Si_O_Si_bridges": 44, "oxygens_on_one_Si": 8, "O_O_bonds": 0}, "structure_from_the_learned_potentials": {"cell_angstrom": [10.5, 10.5, 29.0], "elements": "O O Si Si Si O O O Si O O Si O O Si O Si O Si Si O O O O O Si O Si O O O O Si O Si Si O O Si O O O O Si O O O O O O Si O O Si O O O O O O Si O Si O Si Si O O O Si Si O O O O O O O Hf O O Hf O Hf O Hf Hf O Hf O Hf Hf O O Hf O O O Hf O O O O O O Hf O O Hf O O Hf O O Hf O Hf O Hf O Hf Hf Hf O Hf O Hf O O O Hf O O O O O O O O O Hf O O Hf O Sr Sr Sr O B B O O Sr O B O O O B O O", "tags": "111000111001100110111010000111100000001000100111101011110011111010111000221111211121221112211211222122211221112111112111122122111212121122111112111111111111111111", "positions_angstrom": [[4.001, 7.665, 11.519], [9.625, 1.052, 10.428], [0.756, 6.308, 10.986], [5.177, 0.056, 6.87], [10.236, 8.836, 7.256], [8.065, 0.122, 8.569], [3.22, 0.614, 14.528], [2.524, 9.912, 10.301], [6.964, 3.387, 10.493], [1.141, 4.42, 7.65], [4.697, 5.555, 5.69], [1.402, 3.234, 11.701], [7.961, 4.61, 10.207], [2.021, 5.082, 5.285], [1.091, 3.98, 6.084], [1.481, 4.918, 11.514], [6.997, 9.635, 11.526], [6.965, 6.523, 6.833], [9.162, 10.169, 9.678], [4.784, 4.936, 9.414], [1.078, 6.331, 9.395], [5.476, 10.496, 8.433], [8.136, 6.932, 9.212], [4.266, 1.364, 6.471], [8.49, 2.088, 6.841], [3.159, 6.142, 5.815], [2.283, 10.496, 5.5], [5.654, 1.026, 9.66], [2.38, 3.02, 12.97], [1.777, 2.16, 10.498], [5.455, 4.136, 10.72], [9.384, 10.019, 6.46], [2.674, 8.983, 6.014], [4.204, 9.258, 6.591], [2.622, 1.268, 6.484], [8.585, 3.684, 6.497], [8.774, 4.814, 7.677], [2.877, 6.382, 7.403], [2.604, 0.986, 9.677], [6.706, 0.15, 6.264], [2.934, 7.616, 5.132], [1.292, 8.655, 6.845], [1.425, 7.692, 11.565], [8.154, 0.487, 6.991], [1.854, 2.555, 5.905], [8.502, 9.352, 10.905], [3.196, 4.658, 9.355], [4.037, 5.48, 16.441], [6.567, 2.356, 9.309], [9.471, 7.399, 7.063], [3.794, 6.764, 15.436], [7.084, 4.106, 5.906], [5.032, 6.504, 9.603], [9.201, 1.894, 11.779], [6.337, 0.561, 11.057], [6.074, 8.786, 10.466], [10.009, 3.853, 5.65], [5.543, 4.683, 8.053], [1.296, 9.756, 14.513], [9.637, 6.355, 11.319], [8.153, 6.157, 10.625], [4.999, 6.639, 14.372], [2.712, 8.735, 11.483], [2.164, 1.002, 8.043], [5.479, 7.394, 10.847], [2.068, 5.464, 8.466], [10.326, 3.037, 11.96], [4.124, 1.507, 9.91], [6.325, 1.578, 15.506], [8.352, 6.4, 7.696], [6.032, 5.204, 6.58], [10.206, 9.215, 8.837], [9.346, 3.309, 22.224], [1.84, 10.169, 21.605], [4.203, 2.104, 16.539], [9.498, 0.318, 15.313], [4.95, 6.864, 18.462], [2.822, 8.286, 20.115], [3.282, 8.57, 22.054], [10.244, 3.61, 18.046], [9.932, 1.764, 20.348], [10.175, 3.85, 15.993], [9.924, 8.653, 23.868], [5.834, 3.723, 20.816], [1.87, 1.574, 23.53], [3.051, 1.533, 21.867], [3.541, 1.782, 18.445], [4.944, 5.636, 20.984], [2.753, 2.516, 14.96], [4.099, 3.351, 22.02], [8.657, 1.39, 22.019], [0.434, 0.056, 19.964], [0.044, 8.574, 19.676], [6.781, 4.726, 22.764], [5.906, 10.449, 20.917], [2.428, 3.417, 18.232], [9.736, 7.003, 21.983], [7.183, 7.716, 23.795], [5.908, 6.59, 22.843], [1.141, 1.98, 16.06], [9.851, 10.144, 21.729], [1.475, 3.525, 21.73], [1.951, 8.621, 23.684], [6.843, 1.91, 21.16], [6.99, 9.272, 13.052], [0.597, 6.896, 23.444], [1.694, 6.785, 21.745], [1.983, 1.588, 19.955], [6.293, 7.609, 19.794], [2.345, 6.858, 18.11], [1.863, 5.0, 23.753], [0.738, 10.498, 16.429], [7.64, 4.465, 20.172], [7.916, 8.372, 16.291], [9.247, 8.395, 17.837], [3.971, 8.211, 16.19], [8.69, 5.213, 21.985], [10.171, 6.554, 18.181], [0.909, 3.412, 19.7], [0.002, 5.779, 14.977], [1.071, 6.861, 19.697], [2.994, 5.146, 22.044], [0.482, 3.358, 23.424], [10.214, 5.082, 20.275], [8.353, 8.512, 22.39], [9.866, 1.393, 23.712], [3.566, 8.555, 18.215], [7.406, 6.858, 21.389], [7.7, 6.851, 18.543], [7.35, 10.306, 22.388], [3.703, 5.206, 18.408], [9.887, 5.184, 23.765], [2.331, 6.538, 14.674], [5.367, 8.361, 21.606], [7.528, 9.199, 20.149], [0.171, 8.554, 16.506], [3.912, 6.736, 23.105], [4.278, 10.494, 22.292], [4.719, 3.198, 14.58], [5.195, 9.379, 19.126], [8.835, 5.103, 18.624], [4.526, 1.343, 20.129], [2.358, 5.091, 20.015], [0.658, 10.243, 23.318], [4.968, 3.684, 18.967], [6.035, 9.767, 15.162], [4.256, 4.887, 12.938], [6.624, 6.268, 16.318], [9.185, 0.914, 13.066], [5.251, 2.305, 15.534], [9.319, 1.308, 14.414], [1.709, 4.334, 15.384], [6.803, 6.576, 11.517], [9.612, 8.429, 14.333], [9.356, 2.639, 14.706], [2.457, 10.132, 13.969], [2.577, 10.423, 17.835], [7.742, 2.641, 11.692], [2.95, 9.555, 12.822], [1.344, 5.618, 15.0], [10.072, 10.488, 18.11], [8.439, 4.722, 16.67]]}, "structure_after_r2SCAN": {"cell_angstrom": [10.5, 10.5, 29.0], "elements": "O O Si Si Si O O O Si O O Si O O Si O Si O Si Si O O O O O Si O Si O O O O Si O Si Si O O Si O O O O Si O O O O O O Si O O Si O O O O O O Si O Si O Si Si O O O Si Si O O O O O O O Hf O O Hf O Hf O Hf Hf O Hf O Hf Hf O O Hf O O O Hf O O O O O O Hf O O Hf O O Hf O O Hf O Hf O Hf O Hf Hf Hf O Hf O Hf O O O Hf O O O O O O O O O Hf O O Hf O Sr Sr Sr O B B O O Sr O B O O O B O O", "tags": "111000111001100110111010000111100000001000100111101011110011111010111000221111211121221112211211222122211221112111112111122122111212121122111112111111111111111111", "positions_angstrom": [[4.004, 7.882, 11.507], [9.601, 1.058, 10.399], [0.694, 6.335, 10.932], [5.177, 0.056, 6.87], [10.236, 8.836, 7.256], [8.065, 0.122, 8.569], [2.593, 0.718, 14.496], [2.452, 10.0, 10.359], [6.914, 3.396, 10.446], [1.141, 4.42, 7.65], [4.697, 5.555, 5.69], [1.27, 3.261, 11.666], [7.907, 4.621, 10.172], [2.021, 5.082, 5.285], [1.091, 3.98, 6.084], [1.373, 4.924, 11.436], [6.934, 9.598, 11.44], [6.965, 6.523, 6.833], [9.154, 10.163, 9.678], [4.747, 4.924, 9.404], [1.044, 6.342, 9.341], [5.476, 10.496, 8.433], [8.098, 6.937, 9.193], [4.266, 1.364, 6.471], [8.49, 2.088, 6.841], [3.159, 6.142, 5.815], [2.283, 10.496, 5.5], [5.6, 1.045, 9.642], [2.198, 3.061, 12.952], [1.704, 2.217, 10.456], [5.411, 4.111, 10.69], [9.384, 10.019, 6.46], [2.674, 8.983, 6.014], [4.204, 9.258, 6.591], [2.622, 1.268, 6.484], [8.585, 3.684, 6.497], [8.774, 4.814, 7.677], [2.877, 6.382, 7.403], [2.55, 1.032, 9.689], [6.706, 0.15, 6.264], [2.934, 7.616, 5.132], [1.292, 8.655, 6.845], [1.393, 7.697, 11.475], [8.154, 0.487, 6.991], [1.854, 2.555, 5.905], [8.479, 9.358, 10.905], [3.167, 4.611, 9.325], [3.365, 5.46, 16.298], [6.529, 2.354, 9.264], [9.471, 7.399, 7.063], [3.143, 6.751, 15.297], [7.084, 4.106, 5.906], [4.897, 6.489, 9.654], [9.104, 1.879, 11.74], [6.256, 0.527, 11.025], [6.124, 8.737, 10.296], [10.009, 3.853, 5.65], [5.543, 4.683, 8.053], [0.764, 9.735, 14.38], [9.579, 6.377, 11.273], [8.09, 6.167, 10.609], [4.372, 6.62, 14.244], [2.622, 8.796, 11.519], [2.164, 1.002, 8.043], [5.423, 7.438, 10.829], [2.068, 5.464, 8.466], [10.203, 3.039, 11.94], [4.079, 1.546, 9.889], [5.755, 1.358, 15.44], [8.352, 6.4, 7.696], [6.032, 5.204, 6.58], [10.206, 9.215, 8.837], [8.692, 3.305, 22.09], [1.186, 10.165, 21.472], [3.683, 2.051, 16.499], [8.925, 0.31, 15.247], [4.324, 6.856, 18.31], [2.17, 8.29, 19.972], [2.629, 8.566, 21.92], [9.622, 3.628, 17.898], [9.299, 1.764, 20.21], [9.527, 3.847, 15.857], [9.271, 8.649, 23.735], [5.19, 3.711, 20.704], [1.217, 1.57, 23.396], [2.398, 1.529, 21.734], [2.946, 1.812, 18.369], [4.282, 5.635, 20.836], [2.239, 2.608, 15.016], [3.446, 3.347, 21.886], [8.003, 1.386, 21.886], [-0.209, 0.057, 19.843], [-0.61, 8.568, 19.557], [6.127, 4.722, 22.631], [5.258, 10.441, 20.8], [1.801, 3.416, 18.053], [9.083, 6.999, 21.849], [6.529, 7.712, 23.661], [5.254, 6.586, 22.71], [0.524, 2.0, 15.911], [9.197, 10.14, 21.595], [0.822, 3.521, 21.597], [1.298, 8.617, 23.55], [6.196, 1.912, 21.038], [6.795, 9.16, 12.941], [-0.057, 6.892, 23.31], [1.04, 6.781, 21.611], [1.351, 1.596, 19.812], [5.657, 7.609, 19.664], [1.712, 6.855, 17.985], [1.209, 4.996, 23.619], [0.185, 10.493, 16.327], [6.976, 4.468, 20.018], [7.32, 8.333, 16.136], [8.638, 8.398, 17.706], [3.358, 8.192, 16.053], [8.036, 5.209, 21.851], [9.539, 6.552, 18.039], [0.265, 3.41, 19.558], [-0.658, 5.783, 14.832], [0.42, 6.86, 19.567], [2.34, 5.142, 21.911], [-0.171, 3.354, 23.291], [9.558, 5.077, 20.137], [7.699, 8.508, 22.256], [9.213, 1.389, 23.578], [2.933, 8.558, 18.084], [6.748, 6.855, 21.257], [7.075, 6.859, 18.413], [6.696, 10.302, 22.254], [3.053, 5.214, 18.294], [9.233, 5.18, 23.631], [1.656, 6.588, 14.58], [4.713, 8.357, 21.473], [6.887, 9.197, 20.015], [-0.409, 8.56, 16.402], [3.259, 6.732, 22.972], [3.624, 10.49, 22.158], [4.323, 3.176, 14.624], [4.548, 9.376, 19.0], [8.197, 5.104, 18.489], [3.893, 1.353, 20.044], [1.699, 5.079, 19.871], [0.005, 10.239, 23.184], [4.294, 3.661, 18.858], [5.468, 9.614, 14.951], [4.095, 4.692, 12.896], [5.978, 6.257, 16.241], [8.996, 0.865, 12.98], [4.758, 2.186, 15.508], [8.835, 1.284, 14.332], [1.061, 4.347, 15.206], [6.74, 6.581, 11.49], [9.069, 8.421, 14.233], [8.703, 2.62, 14.572], [1.956, 10.151, 13.946], [1.962, 10.42, 17.693], [7.651, 2.624, 11.635], [2.68, 9.506, 12.939], [0.689, 5.64, 14.858], [9.482, 10.492, 17.977], [7.786, 4.704, 16.533]]}, "run_times": ["melt and quench of 2 cells with the learned potential PET-MAD, 64 runs (162 atoms): 2,868 to 6,389 s each on 4 vCPUs (AMD EPYC).", "r²SCAN relaxation, 128 runs (162 atoms): 114 to 1,656 s each on 16 vCPUs (AMD EPYC, Intel Xeon).", "HSE06 single point, 4 runs (162 atoms): 556 to 766 s each on 16 vCPUs (AMD EPYC, Intel Xeon)."]}